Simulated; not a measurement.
{"formula": "BaPbSn", "space_group": "P3m1", "property": "band gap", "method": {"name": "HSE06, without phonons or spin–orbit coupling, but for the values that name the coupling", "program": "dft", "known_error": "In our tests on 27 semiconductors to which it gave under 1 eV, HSE06 missed the measured gap by 0.2 eV on average."}, "notes": ["HSE06's band edges were sought on its k-mesh, at points where the ground state's bands lie at or near their edges, and where its own levels pointed to a narrower gap. So a place that symmetry doesn't fix is usually taken from those bands, and is only rough.", "The change that spin–orbit coupling makes to the gap is from HSE06 made self-consistent with it.", "In our tests on 16 gaps under 4 eV, HSE06 with the coupling was 0.2 eV narrower than measured on average, and it can be 1 eV narrower in an ionic crystal.", "Coordinates of k are in the reciprocal axes of the conventional cell."], "caution": "Some of these results are doubtful; see the notes after them.", "values": {"band_gap_eV": 0.19, "gap_type": "indirect", "valence_top_at": "near k = (0.14, 0, 0.3)", "conduction_bottom_at": "near k = (0.07, 0.07, 0.5)", "least_direct_gap_eV": 0.23, "least_direct_gap_at": "near k = (0.14, 0, 0.3)", "band_gap_with_spin_orbit_eV": 0.0}, "structure": {"cell": {"a": 4.82, "c": 5.527}, "sites": [["Ba", "1a", 0, 0, 0], ["Pb", "1b", "1/3", "2/3", 0.3974], ["Sn", "1c", "2/3", "1/3", 0.6171]], "relaxed_in": "r²SCAN", "starting_structure": "a calculated one from the Alexandria database"}, "ground_state": {"method": "r²SCAN", "program": "dft", "energy_above_hull_meV_per_atom": 7, "band_gap_eV": 0.15, "band_gap_with_spin_orbit_eV": 0.0, "magnetic_order": "none"}, "notes_on_the_results": {"notes": ["At their nearest, the two edges' k-points lie 0.25 Å⁻¹ apart.", "With the coupling, any gap is under 0.05 eV."]}, "run_times": {"this_property": ["HSE06 single point with band energies, 5 runs (3 atoms, 144 k-points): from 18 s (bands at 14 k-points) to 42 s (bands at 15 k-points) on 16 vCPUs (Intel Xeon), summing to 2.2 min.", "HSE06+SOC single point with band energies, 3 runs (3 atoms, 144 k-points): from 3.0 min (bands at 3 k-points) to 4.6 min (bands at 14 k-points) on 16 vCPUs (Intel Xeon), summing to 11 min.", "Together these used 3.7 vCPU-hours."]}}